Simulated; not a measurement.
{"formula": "Ba7Cu3H17", "space_group": "P31c", "property": "elastic stiffness", "method": {"name": "r²SCAN, from the stresses under strains of about 1% with the atoms relaxed, at 0 K", "program": "dft", "known_error": "In our tests of r²SCAN on semiconductors and insulators without moments, the bulk modulus was typically 6% from the measured one (167 crystals), and the shear modulus 4%, mostly too high (57)."}, "notes": ["The constants are the independent ones, in Voigt's notation, with x along a and y in the plane of a and b.", "The first three moduli are a polycrystal's, as Hill's means of Reuss's and Voigt's bounds, and they give the sound speeds and the Debye temperature. The hydrostatic bulk modulus is a single crystal's, in the limit of zero pressure. The minimum conductivity is Cahill's estimate of what vibrations alone would carry in the same solid fully disordered, at high temperature, and isn't the crystal's.", "An elastically stable crystal can still have unstable vibrations.", "The remaining notes are on the crystal's structure and ground state.", "The gap in r²SCAN is typically 20 to 30% too narrow, by our tests."], "values": {"bulk_modulus_GPa": 32.5, "shear_modulus_GPa": 16.4, "young_modulus_GPa": 42.1, "poisson_ratio": 0.28, "elastically_stable": true, "elastic_constants_GPa": {"C11": 49.8, "C12": 19.0, "C13": 22.3, "C33": 70.7, "C44": 15.8, "C15": -0.4}, "density_g_per_cm3": 4.34, "hydrostatic_bulk_modulus_GPa": 32.0, "bulk_modulus_bounds_GPa": [32.0, 33.1], "shear_modulus_bounds_GPa": [16.2, 16.5], "universal_anisotropy_index": 0.12, "bulk_over_shear_modulus": 1.99, "young_moduli_along_x_y_z_GPa": [39.4, 39.4, 56.2], "linear_compressibilities_along_x_y_z_per_TPa": [12.5, 12.5, 6.25], "longitudinal_sound_speed_km_per_s": 3.54, "transverse_sound_speed_km_per_s": 1.94, "mean_sound_speed_km_per_s": 2.17, "debye_temperature_K": 253, "minimum_lattice_thermal_conductivity_W_per_m_K": 0.64}, "structure": {"cell": {"a": 11.74, "c": 7.491}, "sites": [["Ba", "2b", "1/3", "2/3", 0], ["Ba", "6c", 0.104, 0.5445, 0.4803], ["Ba", "6c", 0.1235, 0.2714, 0.8362], ["Cu", "6c", 0.1595, 0.8185, 0.2482], ["H", "2b", "1/3", "2/3", 0.3329], ["H", "2b", "1/3", "2/3", 0.6437], ["H", "6c", 0.074, 0.6712, 0.1666], ["H", "6c", 0.0865, 0.9006, 0.1835], ["H", "6c", 0.0991, 0.404, 0.1593], ["H", "6c", 0.1236, 0.4975, 0.822], ["H", "6c", 0.1705, 0.823, 0.4654]], "relaxed_in": "r²SCAN", "starting_structure": "a calculated one from the Materials Project"}, "ground_state": {"method": "r²SCAN", "program": "dft", "energy_above_hull_meV_per_atom": 1, "magnetic_order": "none"}, "run_times": {"this_property": ["r²SCAN relaxation in a fixed cell for the elastic constants, 5 runs (54 atoms, 36 k-points): from 40 s (3 steps) to 86 s (4 steps) on 16 vCPUs (AMD EPYC), summing to 5.1 min."]}}